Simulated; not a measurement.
{"formula": "NbC", "space_group": "Fm-3m", "property": "relaxed structure and ground state", "method": {"name": "BEEF-vdW", "program": "VASP 6.6.1", "in_general": "The crystal is relaxed with density functional theory in VASP, a plane-wave PAW code, using BEEF-vdW, a nonlocal van der Waals functional that was trained on molecules, solids and surfaces, with spin. DFT starts from a learned potential's guess (PET-MAD or PET-OMat) where that lies near the starting structure, and from the starting structure too where the guess goes far. A few collinear magnetic orders are tried wherever a moment survives, and the relaxation keeps the starting symmetry unless such an order lowers it. All this is at 0 K, for perfectly ordered crystals, without zero-point energy, spin–orbit coupling or a Hubbard U. VASP gives the energies, forces and stresses, and our own optimiser moves the atoms and the cell, with the stress corrected for the finite cutoff."}, "structure": {"cell": {"a": 4.487}, "sites": [["Nb", "4a", 0, 0, 0], ["C", "4b", 0.5, 0.5, 0.5]], "relaxed_in": "BEEF-vdW", "starting_structure": "a measured one from the Crystallography Open Database", "before_relaxation": {"space_group": "Fm-3m", "cell": {"a": 4.469}, "sites": [["Nb", "4a", 0, 0, 0], ["C", "4b", 0.5, 0.5, 0.5]]}}, "values": {"volume_Å3_per_atom": 11.29, "density_g_per_cm3": 7.71, "formation_energy_eV_per_atom": -0.523, "band_gap_eV": 0.0, "magnetic_order": "none"}, "measured": ["Measured at an unlisted temperature: a = 4.469 Å (Wyckoff, Crystal Structures, volume 1, 1963; COD 9008682). The relaxed volume is 1.2% larger."], "notes_on_the_results": {"notes": ["Relaxed NbC: space group Fm-3m, 2 atoms in the primitive cell, 11.29 Å³ per atom, 7.71 g/cm³", "Neighbours: Nb has 6 C at 2.24 Å and 12 Nb at 3.17 Å [NbC₆ octahedron]. C has 6 Nb at 2.24 Å.", "Formation energy: −0.523 eV per atom, from bcc Nb (space group Im-3m) and graphite (space group P6_3/mmc).", "Magnetism: no moments. No lower state came from starting with parallel spins.", "Band gap (BEEF-vdW): none, so it is a metal. The density of states at the Fermi level, averaged over about 0.1 eV, is 0.37 per eV per atom."]}, "run_times": {"this_calculation": ["VASP, BEEF-vdW single point, 3 runs (2 atoms, light settings): from 15 s (12×12×12 k-mesh) to 22 s (12×12×12 k-mesh, spin-polarised) on 16 vCPUs (AMD EPYC), summing to 55 s.", "The learned potential PET-OMat, finite-difference Hessian to precondition DFT's relaxation, 2 runs (2 atoms): 7 to 9 s each on 4 vCPUs (AMD EPYC).", "VASP, BEEF-vdW relaxation, 2 runs (2 atoms): 49 s (17×17×17 k-mesh, 3 steps) and 55 s (2,000 k-points, 4 steps) on 16 vCPUs (AMD EPYC).", "VASP, BEEF-vdW single point with band energies (2 atoms, 12×12×12 k-mesh, bands at 177 k-points): 31 s on 16 vCPUs (AMD EPYC).", "Together these used 52 vCPU-minutes."]}}